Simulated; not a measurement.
{"formula": "AcAu2In2", "space_group": "I4/mmm", "property": "electric field gradients and quadrupole couplings", "method": {"name": "r²SCAN", "program": "dft", "known_error": "These runs use's own PAW data, which differ from the ground state's."}, "notes": ["The gradients are for atoms at rest. Vzz is the tensor's principal value of largest size. A coupling is the size of eQVzz/h, for the isotope's tabulated quadrupole moment Q (Stone, IAEA, INDC(NDS)-0833, 2021).", "Spin–orbit coupling is left out, which can move the gradients at and beside Au and In. In our tests it moved some heavy elements' by next to nothing, and Bi's in Bi₂Se₃ by over half.", "We haven't compared a gradient at Ac with measurement, so the known error doesn't cover it."], "caution": "Some of these results are doubtful; see the notes after them.", "values": {"sites": {"Ac": {"Vzz_1e21_V_per_m2": 22.0, "asymmetry": 0.0}, "Au": {"Vzz_1e21_V_per_m2": -12.2, "asymmetry": 0.0, "Vzz_axis": "along c (towards a neighbouring Au)", "isotope": "197Au", "quadrupole_coupling_size_MHz": 162, "highest_NQR_line_MHz": 81.0}, "In": {"Vzz_1e21_V_per_m2": -6.81, "asymmetry": 0.0, "isotope": "115In", "quadrupole_coupling_size_MHz": 127, "highest_NQR_line_MHz": 21.2}}}, "structure": {"cell": {"a": 4.465, "c": 12.537}, "sites": [["Ac", "2a", 0, 0, 0], ["Au", "4e", 0, 0, 0.3901], ["In", "4d", 0, 0.5, 0.25]], "relaxed_in": "r²SCAN", "starting_structure": "a calculated one from the Alexandria database"}, "ground_state": {"method": "r²SCAN", "program": "dft", "energy_above_hull_meV_per_atom": 0, "magnetic_order": "none"}, "notes_on_the_results": {"notes": ["By Löwdin's projections in the DFT code, Au's d orbitals hold 9.60 electrons, and dxy + dx²−y² − (dxz + dyz)/2 − dz² is −0.02, with z along the axis of Vzz. These counts move charge from anions to cations, so they compare only between sites with like neighbours, and to about 0.03 electron. A positive imbalance makes Vzz more positive, but uneven p orbitals, which aren't counted, often outweigh it.", "The gradient at Au is less sure than the known error says. Those of linear gold(I) were 11 to 38% too small, and those of square-planar gold(III) up to 1.9 mm/s off, most of all where the measured one is near zero.", "At Ac and In, a coarser mesh of k-points may change the gradient by up to a quarter, or by 0.04 × 10²¹ V/m² where it is small."]}, "run_times": {"this_property": ["r²SCAN single point with electric field gradients (5 atoms, 3,200 k-points): 66 s on 4 vCPUs (Intel Xeon).", "r²SCAN single point with electric field gradients on a coarser k-mesh as a check (5 atoms, 1,600 k-points): 14 s on 4 vCPUs (Intel Xeon).", "r²SCAN single point (5 atoms, 800 k-points): 24 s on 4 vCPUs (Intel Xeon).", "Together these used 6.9 vCPU-minutes."]}}